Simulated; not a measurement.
{"formula": "HgCoPuO6", "space_group": "P-31c", "property": "refractive index and optical absorption", "method": {"name": "r²SCAN+U by independent particles, moved to HSE06's gap, without excitons, local fields, phonons or spin–orbit coupling", "program": "dft", "known_error": "In our test on pyrite, in which so large a shift was set by d levels, this method put the edge of absorption over 1 eV too high."}, "notes": ["Spin–orbit coupling, which is left out, splits a partly filled f shell, and may change the gap and this spectrum markedly.", "The onsets share the error of HSE06's gap. We have no test on such magnets, and in our tests on four magnetic dioxides of actinides HSE06 missed the measured gap by 0.3 eV on average.", "The remaining notes are on the crystal's structure and ground state.", "A partly filled 5f shell has several states in r²SCAN, and a calculation can end in one that is up to 0.1 eV per atom above the lowest, with another gap and another ranking of the magnetic orders.", "r²SCAN puts the filled 5f levels of plutonium too high and the empty ones too low, so the real gap may be much wider than r²SCAN's, as it was by 1.5 to 2 eV in our tests of three dioxides.", "The ground state's two gaps alone don't show whether spin–orbit coupling has inverted the bands.", "With spin–orbit coupling a gap in r²SCAN+U is usually too narrow, unless the bands are inverted, so it needn't be nearer the real one than the gap without.", "r²SCAN+U can choose the wrong magnetic order, or give one to a crystal that really has none."], "caution": "Some of these results are doubtful; see the notes after them.", "values": {"refractive_index_at_long_wavelengths": 2.58, "electronic_permittivity": 6.64, "refractive_index_at_589_nm": 2.9, "refractive_index_at_589_nm_by_polarisation": {"across c": 3.0, "along c": 2.71}, "birefringence_at_long_wavelengths": 0.226, "birefringence_at_589_nm": 0.286, "abbe_number": null, "onset_of_direct_absorption_at_1_per_μm_eV": 2.22, "onset_above_band_gap_eV": 0.21, "onset_of_direct_absorption_at_10_per_μm_eV": 2.59, "direct_absorption_at_589_nm_per_μm": 0.28, "efficiency_of_an_ideal_solar_cell_0.5_μm_thick_by_direct_absorption_percent": 17.2}, "structure": {"cell": {"a": 5.119, "c": 10.027}, "sites": [["Hg", "2b", 0, 0, 0], ["Co", "2c", "1/3", "2/3", 0.25], ["Pu", "2d", "2/3", "1/3", 0.25], ["O", "12i", 0.0142, 0.3677, 0.1434]], "relaxed_in": "r²SCAN+U (U = 2.3 eV on Co)", "starting_structure": "a calculated one from the Alexandria database"}, "ground_state": {"method": "r²SCAN+U", "program": "dft", "energy_above_hull_meV_per_atom": 102, "magnetic_order": "antiferromagnetic", "kind_of_order_is_decided_in_this_method": false}, "notes_on_the_results": {"notes": ["The shift to HSE06's gap, of 1.11 eV, is probably set by d or f levels. It would then be false for the other transitions, and this spectrum far from the real one.", "Every transition is moved up by 1.11 eV, which makes the least direct gap 2.01 eV, as in HSE06. That is also its band gap.", "The transition across r²SCAN+U's least direct gap, at Γ, is forbidden or nearly so: its Kane energy 2|p|²/m is under 0.01 eV. The first transition at that point whose mean Kane energy is 1 eV or more lies 1.99 eV higher.", "The polarisations' onsets lie close together: their spread, from where one reaches 1 per μm to where all do, is 0.05 eV.", "Up to 9 eV, the mean ε₂, smoothed by 0.1 eV, has 5 peaks, of which the lowest in energy and the most prominent are 4.9 at 3.6 eV, 7.4 at 4.2 eV, 7.3 at 6.2 eV and 6.4 at 7.5 eV.", "Light of 589 nm lies above the direct gap, so the index there is the real part of a complex one, which we haven't tested and which can change fast with the wavelength. The mean index rises by 0.3508 from 656 to 486 nm, for an Abbe number of 5.4, which doesn't count, since the crystal absorbs at or near those wavelengths.", "Sunlight (AM1.5G) offers 14.4 mA/cm² above the band gap of 2.01 eV, of which a film 500 nm thick on a mirror, with no reflection at its front, absorbs 11.0. With only the radiative loss of a perfect absorber with that gap, a film's efficiency would be 17.2%. That is as uncertain as the absorption near the edge.", "The shift exceeds the gap that it corrects, so the strength of the absorption near the edge is uncertain. Where that absorption is strong, the index is uncertain too, even at long wavelengths. In a magnet one shift for all transitions is crude, and those within an ion's own shell, which colour many such crystals, are missing. With Pu, spin–orbit coupling could lower the edge by anything from almost nothing to about 1.2 eV, and no value from this spectrum is corrected for that. If p, d or f levels of Hg and Pu form a band edge, spin–orbit coupling mixes them, which can brighten a weak or forbidden transition, though not one that parity forbids. r²SCAN+U misplaces the f levels of Pu, so the transitions from or to them are unreliable.", "If this gap lies between the filled and the empty d levels of Co, HSE06 may overstate it, since in pyrite it sets such levels over 1 eV farther apart than GW does (Zhang and Jiang, 2021, Front. Chem. 9, 747972). The onsets would then be too high, and the index too low.", "The remaining notes are on the crystal's structure and ground state.", "The ground state's moments on plutonium are the spins alone, without the orbital moments that spin–orbit coupling brings. The real moments on plutonium, and their order, may be quite different, or they may vanish.", "The magnetic order is undecided, since the lowest states are too close to rank with confidence.", "The gap depends on the order: in r²SCAN+U and on the same k-points, another state, with a net moment of 1.0 μB per formula unit, has a gap that is 0.07 eV narrower."]}, "run_times": {"this_property": ["HSE06 single point, 2 runs (18 atoms, 32 k-points, spin-polarised): 2.1 to 2.5 min each on 16 vCPUs (Intel Xeon).", "PBEsol+U single point, 2 runs (18 atoms, 12 k-points, spin-polarised): 22 to 26 s each on 4 vCPUs (Intel Xeon).", "PBEsol+U search for the lowest filling of the orbitals (18 atoms, 12 k-points, spin-polarised, light settings): 82 s on 4 vCPUs (Intel Xeon).", "r²SCAN+U single point with independent-particle optics, 2 runs (18 atoms, 256 k-points, spin-polarised): 1.7 min (1 k-point for the optics, 58 empty bands) and 11 min (85 empty bands, k·p interpolation between the k-points) on 16 vCPUs (Intel Xeon).", "Together these used 4.9 vCPU-hours."]}}